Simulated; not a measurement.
{"material": "amorphous Si₀.₈Ge₀.₂O₂ on 4H-SiC", "family": "amorphous insulators on GaN and silicon carbide", "design": {"channel": "4H-SiC", "host": "Si", "guest": "Ge", "share": 0.2, "nitrogen": 0}, "what": "one periodic stack of amorphous Si₀.₈Ge₀.₂O₂ and 4H-SiC(0001), with two interfaces", "formula": "C120Ge7H24O82Si148", "method": "Quenched from the melt with the learned potential PET-MAD, and partly relaxed in r²SCAN with the channel's inner planes held. The barriers use this stack's line-up, HSE06 edges for the channel, and dielectric-dependent PBE0 edges for the vibrating glass. The channel is two mirrored halves, whose backs are capped with hydrogen and face each other across a gap.", "check_against_measurements": {"summary": "Barriers for holes were compared with 18 photoemission values from three groups, mostly of simple oxides on GaN. A change of insulator within one group's values was 0.63 eV off, against 1.03 eV for predicting no change, but among the metal oxides alone it was hardly better than predicting no change. Barriers for electrons failed the same check (1.6 eV off, no better than no change), and oxynitrides, the interface's own dipole and the other properties are unchecked.", "properties": {"barrier for holes": {"bar": "missed, with an error in a change of 0.63 eV, where 0.5 was allowed and predicting no change gives 1.03", "least_change_taken_as_resolved": "0.65 eV"}}, "failed": {"barrier for electrons": "an error in a change of 1.63 eV, against a bar of 0.50 and 1.60 for predicting no change"}}, "known_limit": "Against 12 measured cases on GaN and SiC, ten of this method's conduction edges were within about 0.8 eV, as often high as low. MgO's was about 3 eV too low, and that of an oxide of Al and Ti 1.5 eV too high. So a change in the barrier for electrons between insulators was no better than predicting none.", "caveats": ["By our own rule, a cell is partly crystallised if its cations' strongest Bragg peak is over half a perfect crystal's. Glassy ones have 0.15 to 0.4 of it, and some lie between.", "The hybrid's gaps of these glasses can miss those of real films by about 2 eV either way. Silica's is 9.9 eV against a measured 8.9 (Afanas'ev and Stesmans, 2000), and MgO's barriers on GaN are 2.3 eV for holes and 0.1 for electrons, against a measured 1.2 and 2.8 (Supardan and colleagues, 2019)."], "against_photoemission": "This very pair wasn't compared. In the check's SiO₂ on 4H-SiC, the insulator's conduction edge over the channel's valence edge is 0.13 eV above one group's measured value, and the barrier for holes is 0.88 eV above one group's measured value. This design may miss by another amount.", "quench_ps": 13.8, "partly_crystallised": false, "strongest_bragg_peak_of_the_cations": 0.219, "barriers_ev": {"electrons": 3.129, "holes": 2.62}, "r2scan_gap_at_one_k_point_ev": 0.03, "largest_force_left_ev_angstrom": 0.099, "structure_from_learned_potential": {"lattice_angstrom": [[9.228, 5.328, 0.0], [-9.228, 5.328, 0.0], [0.0, 0.0, 46.984]], "sites_fractional": [["Si", 0.0026, 0.5045, 0.5808], ["Si", 0.1765, 0.8351, 0.5864], ["Si", 0.9965, 0.001, 0.5831], ["Si", 0.1647, 0.3433, 0.5823], ["Si", 0.3395, 0.6677, 0.5824], ["Si", 0.3375, 0.1806, 0.5861], ["Si", 0.5086, 0.5052, 0.582], ["Si", 0.6642, 0.8328, 0.5842], ["Si", 0.5104, 0.0121, 0.585], ["Si", 0.6759, 0.3395, 0.583], ["Si", 0.8437, 0.6767, 0.5841], ["Si", 0.8366, 0.1715, 0.5806], ["C", 0.1724, 0.6704, 0.5702], ["C", 0.3381, 0.0085, 0.5734], ["C", 0.1664, 0.1722, 0.5719], ["C", 0.3388, 0.5021, 0.5689], ["C", 0.5018, 0.8396, 0.5707], ["C", 0.5058, 0.3363, 0.5702], ["C", 0.674, 0.6727, 0.57], ["C", 0.8308, 0.0005, 0.5696], ["C", 0.6701, 0.1721, 0.5686], ["C", 0.8369, 0.5083, 0.5693], ["C", 0.0106, 0.8398, 0.5707], ["C", 0.0008, 0.3379, 0.5672], ["Si", 0.1677, 0.6678, 0.5298], ["Si", 0.3339, 0.0017, 0.5311], ["Si", 0.1667, 0.1675, 0.5305], ["Si", 0.3341, 0.5002, 0.5293], ["Si", 0.5005, 0.8349, 0.5301], ["Si", 0.5009, 0.3331, 0.5299], ["Si", 0.6683, 0.6679, 0.5298], ["Si", 0.8323, 0.9994, 0.5296], ["Si", 0.6666, 0.1673, 0.5292], ["Si", 0.8333, 0.5015, 0.5294], ["Si", 0.0024, 0.8342, 0.5302], ["Si", 0.0001, 0.3339, 0.5284], ["C", 0.1667, 0.5, 0.5164], ["C", 0.3333, 0.8333, 0.5164], ["C", 0.1667, 1.0, 0.5164], ["C", 0.3333, 0.3333, 0.5164], ["C", 0.5, 0.6667, 0.5164], ["C", 0.5, 0.1667, 0.5164], ["C", 0.6667, 0.5, 0.5164], ["C", 0.8333, 0.8333, 0.5164], ["C", 0.6667, 1.0, 0.5164], ["C", 0.8333, 0.3333, 0.5164], ["C", 0.0, 0.6667, 0.5164], ["C", 0.0, 0.1667, 0.5164], ["Si", 0.1667, 0.5, 0.4761], ["Si", 0.3333, 0.8333, 0.4761], ["Si", 0.1667, 1.0, 0.4761], ["Si", 0.3333, 0.3333, 0.4761], ["Si", 0.5, 0.6667, 0.4761], ["Si", 0.5, 0.1667, 0.4761], ["Si", 0.6667, 0.5, 0.4761], ["Si", 0.8333, 0.8333, 0.4761], ["Si", 0.6667, 1.0, 0.4761], ["Si", 0.8333, 0.3333, 0.4761], ["Si", 0.0, 0.6667, 0.4761], ["Si", 0.0, 0.1667, 0.4761], ["C", 0.1667, 0.6667, 0.4627], ["C", 0.3333, 0.0, 0.4627], ["C", 0.1667, 0.1667, 0.4627], ["C", 0.3333, 0.5, 0.4627], ["C", 0.5, 0.8333, 0.4627], ["C", 0.5, 0.3333, 0.4627], ["C", 0.6667, 0.6667, 0.4627], ["C", 0.8333, 0.0, 0.4627], ["C", 0.6667, 0.1667, 0.4627], ["C", 0.8333, 0.5, 0.4627], ["C", 0.0, 0.8333, 0.4627], ["C", 0.0, 0.3333, 0.4627], ["Si", 0.1667, 0.6667, 0.4225], ["Si", 0.3333, 0.0, 0.4225], ["Si", 0.1667, 0.1667, 0.4225], ["Si", 0.3333, 0.5, 0.4225], ["Si", 0.5, 0.8333, 0.4225], ["Si", 0.5, 0.3333, 0.4225], ["Si", 0.6667, 0.6667, 0.4225], ["Si", 0.8333, 0.0, 0.4225], ["Si", 0.6667, 0.1667, 0.4225], ["Si", 0.8333, 0.5, 0.4225], ["Si", 0.0, 0.8333, 0.4225], ["Si", 0.0, 0.3333, 0.4225], ["C", 1.0, 0.5, 0.4092], ["C", 0.1667, 0.8333, 0.4092], ["C", 0.0, 0.0, 0.4092], ["C", 0.1667, 0.3333, 0.4092], ["C", 0.3333, 0.6667, 0.4092], ["C", 0.3333, 0.1667, 0.4092], ["C", 0.5, 0.5, 0.4092], ["C", 0.6667, 0.8333, 0.4092], ["C", 0.5, 1.0, 0.4092], ["C", 0.6667, 0.3333, 0.4092], ["C", 0.8333, 0.6667, 0.4092], ["C", 0.8333, 0.1667, 0.4092], ["Si", 1.0, 0.5, 0.3689], ["Si", 0.1667, 0.8333, 0.3689], ["Si", 0.0, 0.0, 0.3689], ["Si", 0.1667, 0.3333, 0.3689], ["Si", 0.3333, 0.6667, 0.3689], ["Si", 0.3333, 0.1667, 0.3689], ["Si", 0.5, 0.5, 0.3689], ["Si", 0.6667, 0.8333, 0.3689], ["Si", 0.5, 1.0, 0.3689], ["Si", 0.6667, 0.3333, 0.3689], ["Si", 0.8333, 0.6667, 0.3689], ["Si", 0.8333, 0.1667, 0.3689], ["C", 0.1667, 0.6667, 0.3555], ["C", 0.3333, 0.0, 0.3555], ["C", 0.1667, 0.1667, 0.3555], ["C", 0.3333, 0.5, 0.3555], ["C", 0.5, 0.8333, 0.3555], ["C", 0.5, 0.3333, 0.3555], ["C", 0.6667, 0.6667, 0.3555], ["C", 0.8333, 0.0, 0.3555], ["C", 0.6667, 0.1667, 0.3555], ["C", 0.8333, 0.5, 0.3555], ["C", 0.0, 0.8333, 0.3555], ["C", 0.0, 0.3333, 0.3555], ["H", 0.1667, 0.6667, 0.3327], ["H", 0.3333, 0.0, 0.3327], ["H", 0.1667, 0.1667, 0.3327], ["H", 0.3333, 0.5, 0.3327], ["H", 0.5, 0.8333, 0.3327], ["H", 0.5, 0.3333, 0.3327], ["H", 0.6667, 0.6667, 0.3327], ["H", 0.8333, 0.0, 0.3327], ["H", 0.6667, 0.1667, 0.3327], ["H", 0.8333, 0.5, 0.3327], ["H", 0.0, 0.8333, 0.3327], ["H", 0.0, 0.3333, 0.3327], ["Si", 0.0037, 0.5062, 0.9997], ["Si", 0.1705, 0.8299, 0.9983], ["Si", 0.0016, 0.0018, 0.9995], ["Si", 0.1671, 0.3318, 0.0], ["Si", 0.3306, 0.6683, 0.0], ["Si", 0.3345, 0.1667, 0.0012], ["Si", 0.5002, 0.5015, 0.0005], ["Si", 0.6603, 0.8294, 0.9994], ["Si", 0.505, 0.9992, 1.0], ["Si", 0.6674, 0.3418, 0.9987], ["Si", 0.8342, 0.669, 0.0004], ["Si", 0.8324, 0.1784, 0.998], ["C", 0.1672, 0.6673, 0.0149], ["C", 0.3361, 0.9995, 0.0127], ["C", 0.1666, 0.1661, 0.0146], ["C", 0.3331, 0.5007, 0.0129], ["C", 0.4988, 0.8321, 0.0144], ["C", 0.5002, 0.335, 0.014], ["C", 0.667, 0.6686, 0.0141], ["C", 0.8311, 0.0033, 0.0108], ["C", 0.666, 0.1728, 0.0129], ["C", 0.8347, 0.5022, 0.0136], ["C", 0.0024, 0.835, 0.0124], ["C", 0.0018, 0.3362, 0.0129], ["Si", 0.1667, 0.6668, 0.0538], ["Si", 0.3338, 0.9993, 0.0531], ["Si", 0.1665, 0.1665, 0.0539], ["Si", 0.3332, 0.5001, 0.0532], ["Si", 0.4995, 0.8329, 0.0537], ["Si", 0.5004, 0.3336, 0.0536], ["Si", 0.6666, 0.6672, 0.0537], ["Si", 0.8328, 0.0009, 0.0524], ["Si", 0.6666, 0.1683, 0.053], ["Si", 0.8336, 0.5001, 0.0534], ["Si", 0.0007, 0.8335, 0.0529], ["Si", 0.0002, 0.3338, 0.0531], ["C", 0.1667, 0.5, 0.0669], ["C", 0.3333, 0.8333, 0.0669], ["C", 0.1667, 1.0, 0.0669], ["C", 0.3333, 0.3333, 0.0669], ["C", 0.5, 0.6667, 0.0669], ["C", 0.5, 0.1667, 0.0669], ["C", 0.6667, 0.5, 0.0669], ["C", 0.8333, 0.8333, 0.0669], ["C", 0.6667, 1.0, 0.0669], ["C", 0.8333, 0.3333, 0.0669], ["C", 0.0, 0.6667, 0.0669], ["C", 0.0, 0.1667, 0.0669], ["Si", 0.1667, 0.5, 0.1072], ["Si", 0.3333, 0.8333, 0.1072], ["Si", 0.1667, 1.0, 0.1072], ["Si", 0.3333, 0.3333, 0.1072], ["Si", 0.5, 0.6667, 0.1072], ["Si", 0.5, 0.1667, 0.1072], ["Si", 0.6667, 0.5, 0.1072], ["Si", 0.8333, 0.8333, 0.1072], ["Si", 0.6667, 1.0, 0.1072], ["Si", 0.8333, 0.3333, 0.1072], ["Si", 0.0, 0.6667, 0.1072], ["Si", 0.0, 0.1667, 0.1072], ["C", 0.1667, 0.6667, 0.1206], ["C", 0.3333, 0.0, 0.1206], ["C", 0.1667, 0.1667, 0.1206], ["C", 0.3333, 0.5, 0.1206], ["C", 0.5, 0.8333, 0.1206], ["C", 0.5, 0.3333, 0.1206], ["C", 0.6667, 0.6667, 0.1206], ["C", 0.8333, 0.0, 0.1206], ["C", 0.6667, 0.1667, 0.1206], ["C", 0.8333, 0.5, 0.1206], ["C", 0.0, 0.8333, 0.1206], ["C", 0.0, 0.3333, 0.1206], ["Si", 0.1667, 0.6667, 0.1608], ["Si", 0.3333, 0.0, 0.1608], ["Si", 0.1667, 0.1667, 0.1608], ["Si", 0.3333, 0.5, 0.1608], ["Si", 0.5, 0.8333, 0.1608], ["Si", 0.5, 0.3333, 0.1608], ["Si", 0.6667, 0.6667, 0.1608], ["Si", 0.8333, 0.0, 0.1608], ["Si", 0.6667, 0.1667, 0.1608], ["Si", 0.8333, 0.5, 0.1608], ["Si", 0.0, 0.8333, 0.1608], ["Si", 0.0, 0.3333, 0.1608], ["C", 1.0, 0.5, 0.1741], ["C", 0.1667, 0.8333, 0.1741], ["C", 0.0, 0.0, 0.1741], ["C", 0.1667, 0.3333, 0.1741], ["C", 0.3333, 0.6667, 0.1741], ["C", 0.3333, 0.1667, 0.1741], ["C", 0.5, 0.5, 0.1741], ["C", 0.6667, 0.8333, 0.1741], ["C", 0.5, 1.0, 0.1741], ["C", 0.6667, 0.3333, 0.1741], ["C", 0.8333, 0.6667, 0.1741], ["C", 0.8333, 0.1667, 0.1741], ["Si", 1.0, 0.5, 0.2144], ["Si", 0.1667, 0.8333, 0.2144], ["Si", 0.0, 0.0, 0.2144], ["Si", 0.1667, 0.3333, 0.2144], ["Si", 0.3333, 0.6667, 0.2144], ["Si", 0.3333, 0.1667, 0.2144], ["Si", 0.5, 0.5, 0.2144], ["Si", 0.6667, 0.8333, 0.2144], ["Si", 0.5, 1.0, 0.2144], ["Si", 0.6667, 0.3333, 0.2144], ["Si", 0.8333, 0.6667, 0.2144], ["Si", 0.8333, 0.1667, 0.2144], ["C", 0.1667, 0.6667, 0.2278], ["C", 0.3333, 0.0, 0.2278], ["C", 0.1667, 0.1667, 0.2278], ["C", 0.3333, 0.5, 0.2278], ["C", 0.5, 0.8333, 0.2278], ["C", 0.5, 0.3333, 0.2278], ["C", 0.6667, 0.6667, 0.2278], ["C", 0.8333, 0.0, 0.2278], ["C", 0.6667, 0.1667, 0.2278], ["C", 0.8333, 0.5, 0.2278], ["C", 0.0, 0.8333, 0.2278], ["C", 0.0, 0.3333, 0.2278], ["H", 0.1667, 0.6667, 0.2506], ["H", 0.3333, 0.0, 0.2506], ["H", 0.1667, 0.1667, 0.2506], ["H", 0.3333, 0.5, 0.2506], ["H", 0.5, 0.8333, 0.2506], ["H", 0.5, 0.3333, 0.2506], ["H", 0.6667, 0.6667, 0.2506], ["H", 0.8333, 0.0, 0.2506], ["H", 0.6667, 0.1667, 0.2506], ["H", 0.8333, 0.5, 0.2506], ["H", 0.0, 0.8333, 0.2506], ["H", 0.0, 0.3333, 0.2506], ["O", 0.0035, 0.462, 0.7541], ["Si", 0.7397, 0.5834, 0.8875], ["O", 0.1751, 0.5029, 0.9242], ["O", 0.828, 0.2507, 0.7156], ["Si", 0.6671, 0.5231, 0.9517], ["O", 0.6684, 0.3773, 0.9644], ["O", 0.4757, 0.8605, 0.9186], ["Si", 0.7419, 0.0521, 0.7884], ["O", 0.5393, 0.0405, 0.6192], ["O", 0.792, 0.7922, 0.6625], ["O", 0.4831, 0.6911, 0.7338], ["O", 0.6174, 0.1659, 0.673], ["Ge", 0.5054, 0.142, 0.8102], ["O", 0.2028, 0.1559, 0.916], ["Si", 0.067, 0.4057, 0.8993], ["O", 0.622, 0.5196, 0.7796], ["O", 0.7259, 0.3652, 0.7534], ["Si", 0.2818, 0.218, 0.7768], ["O", 0.6702, 0.9126, 0.7669], ["O", 0.9871, 0.491, 0.6154], ["O", 0.146, 0.1259, 0.7981], ["O", 0.0194, 0.014, 0.9649], ["Si", 0.0495, 0.8659, 0.7478], ["Si", 0.5919, 0.9092, 0.9441], ["O", 0.4638, 0.1951, 0.8434], ["O", 0.8171, 0.7485, 0.8738], ["O", 0.0714, 0.777, 0.8642], ["Si", 0.8475, 0.3175, 0.7479], ["O", 0.7084, 0.3424, 0.6176], ["O", 0.2464, 0.1371, 0.6897], ["O", 0.0605, 0.9241, 0.6579], ["Si", 0.7784, 0.1876, 0.9311], ["O", 0.6237, 0.0619, 0.808], ["O", 0.2277, 0.1862, 0.7434], ["O", 0.2017, 0.8469, 0.6858], ["O", 0.6404, 0.8069, 0.6181], ["Si", 0.1402, 0.9605, 0.6883], ["O", 0.4203, 0.2006, 0.783], ["O", 0.966, 0.8771, 0.8252], ["O", 0.1484, 0.3742, 0.6157], ["O", 0.8692, 0.7018, 0.6188], ["Ge", 0.169, 0.6463, 0.9448], ["O", 0.0598, 0.0235, 0.8715], ["O", 0.6342, 0.5877, 0.7096], ["O", 0.1561, 0.6974, 0.7883], ["O", 0.3321, 0.3893, 0.7787], ["O", 0.8121, 0.6586, 0.9661], ["Si", 0.9775, 0.8581, 0.859], ["Ge", 0.6094, 0.4244, 0.6973], ["O", 0.4977, 0.6778, 0.6773], ["Si", 0.4852, 0.5948, 0.7081], ["O", 0.7732, 0.4364, 0.6924], ["O", 0.8792, 0.556, 0.7923], ["Si", 0.7137, 0.4369, 0.7838], ["Si", 0.568, 0.0244, 0.653], ["O", 0.5177, 0.502, 0.6164], ["O", 0.1359, 0.7239, 0.9143], ["O", 0.3181, 0.4276, 0.6534], ["O", 0.5333, 0.9912, 0.9664], ["Si", 0.1676, 0.1851, 0.8837], ["O", 0.9555, 0.9028, 0.7696], ["Si", 0.9186, 0.8466, 0.6389], ["Ge", 0.2388, 0.7771, 0.6552], ["O", 0.8905, 0.3319, 0.661], ["Si", 0.3221, 0.2588, 0.7153], ["O", 0.3234, 0.6704, 0.9658], ["Si", 0.47, 0.3465, 0.851], ["Ge", 0.6388, 0.8029, 0.656], ["O", 0.4846, 0.6625, 0.7901], ["Si", 0.7749, 0.2878, 0.6866], ["Si", 0.9826, 0.9872, 0.7998], ["O", 0.8276, 0.2203, 0.9651], ["O", 0.4657, 0.4528, 0.8266], ["O", 0.3468, 0.2216, 0.6205], ["O", 0.6654, 0.3211, 0.8086], ["O", 0.8328, 0.194, 0.7688], ["O", 0.3283, 0.1672, 0.9666], ["O", 0.9589, 0.9802, 0.6169], ["O", 0.612, 0.459, 0.8691], ["O", 0.8447, 0.1945, 0.6149], ["Si", 0.0103, 0.601, 0.7703], ["O", 0.1902, 0.8205, 0.6213], ["O", 0.6322, 0.811, 0.965], ["Si", 0.4783, 0.5084, 0.7943], ["O", 0.424, 0.8757, 0.6607], ["O", 0.6654, 0.561, 0.9191], ["O", 0.7488, 0.0215, 0.9299], ["O", 0.3219, 0.2859, 0.8693], ["O", 0.0932, 0.284, 0.8847], ["O", 0.4854, 0.2839, 0.7186], ["Si", 0.0435, 0.6466, 0.8858], ["Si", 0.2443, 0.5099, 0.6377], ["O", 0.8644, 0.0361, 0.8062], ["O", 0.8712, 0.5536, 0.8927], ["O", 0.5283, 0.3765, 0.6633], ["O", 0.3484, 0.9586, 0.8094], ["O", 0.5185, 0.5054, 0.9661], ["O", 0.0755, 0.5201, 0.875], ["O", 0.9883, 0.694, 0.7453], ["O", 0.1851, 0.5905, 0.6592], ["O", 0.1804, 0.8126, 0.9649], ["O", 0.0124, 0.5232, 0.9657], ["Ge", 0.1769, 0.1647, 0.951], ["O", 0.2148, 0.9318, 0.7595], ["Si", 0.8557, 0.3408, 0.6284], ["Si", 0.5099, 0.7747, 0.7642], ["Si", 0.4233, 0.374, 0.6394], ["O", 0.3502, 0.425, 0.7092], ["O", 0.4032, 0.8405, 0.764], ["O", 0.6919, 0.9845, 0.6612], ["O", 0.1683, 0.3132, 0.9655], ["Ge", 0.4664, 0.0181, 0.9032], ["O", 0.6259, 0.1703, 0.9196], ["Si", 0.2848, 0.8621, 0.7814], ["O", 0.0398, 0.9187, 0.716], ["O", 0.9042, 0.3086, 0.9123], ["O", 0.3429, 0.6497, 0.6169]]}, "structure_after_r2scan": {"lattice_angstrom": [[9.228, 5.328, 0.0], [-9.228, 5.328, 0.0], [0.0, 0.0, 46.984]], "sites_fractional": [["Si", 0.9988, 0.4993, 0.581], ["Si", 0.1722, 0.8293, 0.5864], ["Si", 0.9926, 0.9953, 0.5835], ["Si", 0.1615, 0.3377, 0.5819], ["Si", 0.3357, 0.6623, 0.5826], ["Si", 0.3339, 0.1744, 0.5855], ["Si", 0.5052, 0.5, 0.5821], ["Si", 0.6606, 0.8277, 0.5841], ["Si", 0.5064, 0.0059, 0.5848], ["Si", 0.6718, 0.3343, 0.5829], ["Si", 0.8393, 0.6706, 0.5835], ["Si", 0.8337, 0.1673, 0.5808], ["C", 0.169, 0.6654, 0.5703], ["C", 0.3346, 0.003, 0.5733], ["C", 0.1627, 0.1665, 0.5718], ["C", 0.3361, 0.4978, 0.5689], ["C", 0.4982, 0.8344, 0.5706], ["C", 0.5025, 0.3318, 0.57], ["C", 0.6702, 0.6678, 0.5699], ["C", 0.8281, 0.9966, 0.5699], ["C", 0.6667, 0.1669, 0.5687], ["C", 0.8337, 0.5032, 0.5691], ["C", 0.0071, 0.8351, 0.5706], ["C", 0.9978, 0.3334, 0.5672], ["Si", 0.1672, 0.6669, 0.5299], ["Si", 0.3334, 0.0008, 0.5312], ["Si", 0.166, 0.1664, 0.5305], ["Si", 0.3339, 0.4997, 0.5294], ["Si", 0.5, 0.834, 0.5302], ["Si", 0.5007, 0.3327, 0.5299], ["Si", 0.6677, 0.6671, 0.5298], ["Si", 0.8319, 0.999, 0.5298], ["Si", 0.6663, 0.1666, 0.5294], ["Si", 0.833, 0.5008, 0.5295], ["Si", 0.0022, 0.8338, 0.5303], ["Si", 0.9997, 0.3334, 0.5285], ["C", 0.1667, 0.5, 0.5164], ["C", 0.3333, 0.8333, 0.5164], ["C", 0.1667, 1.0, 0.5164], ["C", 0.3333, 0.3333, 0.5164], ["C", 0.5, 0.6667, 0.5164], ["C", 0.5, 0.1667, 0.5164], ["C", 0.6667, 0.5, 0.5164], ["C", 0.8333, 0.8333, 0.5164], ["C", 0.6667, 1.0, 0.5164], ["C", 0.8333, 0.3333, 0.5164], ["C", 0.0, 0.6667, 0.5164], ["C", 0.0, 0.1667, 0.5164], ["Si", 0.1667, 0.5, 0.4761], ["Si", 0.3333, 0.8333, 0.4761], ["Si", 0.1667, 1.0, 0.4761], ["Si", 0.3333, 0.3333, 0.4761], ["Si", 0.5, 0.6667, 0.4761], ["Si", 0.5, 0.1667, 0.4761], ["Si", 0.6667, 0.5, 0.4761], ["Si", 0.8333, 0.8333, 0.4761], ["Si", 0.6667, 1.0, 0.4761], ["Si", 0.8333, 0.3333, 0.4761], ["Si", 0.0, 0.6667, 0.4761], ["Si", 0.0, 0.1667, 0.4761], ["C", 0.1667, 0.6667, 0.4627], ["C", 0.3333, 0.0, 0.4627], ["C", 0.1667, 0.1667, 0.4627], ["C", 0.3333, 0.5, 0.4627], ["C", 0.5, 0.8333, 0.4627], ["C", 0.5, 0.3333, 0.4627], ["C", 0.6667, 0.6667, 0.4627], ["C", 0.8333, 0.0, 0.4627], ["C", 0.6667, 0.1667, 0.4627], ["C", 0.8333, 0.5, 0.4627], ["C", 0.0, 0.8333, 0.4627], ["C", 0.0, 0.3333, 0.4627], ["Si", 0.1667, 0.6667, 0.4225], ["Si", 0.3333, 0.0, 0.4225], ["Si", 0.1667, 0.1667, 0.4225], ["Si", 0.3333, 0.5, 0.4225], ["Si", 0.5, 0.8333, 0.4225], ["Si", 0.5, 0.3333, 0.4225], ["Si", 0.6667, 0.6667, 0.4225], ["Si", 0.8333, 0.0, 0.4225], ["Si", 0.6667, 0.1667, 0.4225], ["Si", 0.8333, 0.5, 0.4225], ["Si", 0.0, 0.8333, 0.4225], ["Si", 0.0, 0.3333, 0.4225], ["C", 1.0, 0.5, 0.4092], ["C", 0.1667, 0.8333, 0.4092], ["C", 0.0, 0.0, 0.4092], ["C", 0.1667, 0.3333, 0.4092], ["C", 0.3333, 0.6667, 0.4092], ["C", 0.3333, 0.1667, 0.4092], ["C", 0.5, 0.5, 0.4092], ["C", 0.6667, 0.8333, 0.4092], ["C", 0.5, 1.0, 0.4092], ["C", 0.6667, 0.3333, 0.4092], ["C", 0.8333, 0.6667, 0.4092], ["C", 0.8333, 0.1667, 0.4092], ["Si", 1.0, 0.5, 0.3689], ["Si", 0.1667, 0.8333, 0.3689], ["Si", 0.0, 0.0, 0.3689], ["Si", 0.1667, 0.3333, 0.3689], ["Si", 0.3333, 0.6667, 0.3689], ["Si", 0.3333, 0.1667, 0.3689], ["Si", 0.5, 0.5, 0.3689], ["Si", 0.6667, 0.8333, 0.3689], ["Si", 0.5, 1.0, 0.3689], ["Si", 0.6667, 0.3333, 0.3689], ["Si", 0.8333, 0.6667, 0.3689], ["Si", 0.8333, 0.1667, 0.3689], ["C", 0.1667, 0.6667, 0.3555], ["C", 0.3333, 0.0, 0.3555], ["C", 0.1667, 0.1667, 0.3555], ["C", 0.3333, 0.5, 0.3555], ["C", 0.5, 0.8333, 0.3555], ["C", 0.5, 0.3333, 0.3555], ["C", 0.6667, 0.6667, 0.3555], ["C", 0.8333, 0.0, 0.3555], ["C", 0.6667, 0.1667, 0.3555], ["C", 0.8333, 0.5, 0.3555], ["C", 0.0, 0.8333, 0.3555], ["C", 0.0, 0.3333, 0.3555], ["H", 0.1667, 0.6667, 0.3327], ["H", 0.3333, 0.0, 0.3327], ["H", 0.1667, 0.1667, 0.3327], ["H", 0.3333, 0.5, 0.3327], ["H", 0.5, 0.8333, 0.3327], ["H", 0.5, 0.3333, 0.3327], ["H", 0.6667, 0.6667, 0.3327], ["H", 0.8333, 0.0, 0.3327], ["H", 0.6667, 0.1667, 0.3327], ["H", 0.8333, 0.5, 0.3327], ["H", 0.0, 0.8333, 0.3327], ["H", 0.0, 0.3333, 0.3327], ["Si", 0.0024, 0.5035, 0.9995], ["Si", 0.1703, 0.8291, 0.998], ["Si", 0.0001, 0.9995, 0.9997], ["Si", 0.1661, 0.3298, 0.9997], ["Si", 0.3305, 0.6667, 0.9998], ["Si", 0.334, 0.1653, 0.0008], ["Si", 0.4996, 0.5002, 0.0004], ["Si", 0.6601, 0.8281, 0.9995], ["Si", 0.5045, 0.9978, 0.9999], ["Si", 0.6664, 0.339, 0.9989], ["Si", 0.8324, 0.6663, 0.9999], ["Si", 0.8319, 0.1757, 0.998], ["C", 0.1656, 0.6641, 0.0148], ["C", 0.3348, 0.9974, 0.0125], ["C", 0.1653, 0.1638, 0.0145], ["C", 0.3316, 0.4981, 0.0128], ["C", 0.4972, 0.8297, 0.0144], ["C", 0.4983, 0.3323, 0.0139], ["C", 0.6658, 0.6667, 0.0141], ["C", 0.8297, 0.0006, 0.011], ["C", 0.6647, 0.1699, 0.0129], ["C", 0.8335, 0.4998, 0.0135], ["C", 0.0004, 0.8316, 0.0122], ["C", 0.0005, 0.3335, 0.0128], ["Si", 0.1669, 0.667, 0.0538], ["Si", 0.3339, 0.9995, 0.053], ["Si", 0.1667, 0.1666, 0.0538], ["Si", 0.3333, 0.5002, 0.0531], ["Si", 0.4995, 0.8327, 0.0537], ["Si", 0.5003, 0.3334, 0.0536], ["Si", 0.6669, 0.6672, 0.0536], ["Si", 0.8329, 0.0008, 0.0524], ["Si", 0.6668, 0.1682, 0.0531], ["Si", 0.8339, 0.5001, 0.0533], ["Si", 0.0007, 0.8331, 0.0528], ["Si", 0.0004, 0.3338, 0.053], ["C", 0.1667, 0.5, 0.0669], ["C", 0.3333, 0.8333, 0.0669], ["C", 0.1667, 1.0, 0.0669], ["C", 0.3333, 0.3333, 0.0669], ["C", 0.5, 0.6667, 0.0669], ["C", 0.5, 0.1667, 0.0669], ["C", 0.6667, 0.5, 0.0669], ["C", 0.8333, 0.8333, 0.0669], ["C", 0.6667, 1.0, 0.0669], ["C", 0.8333, 0.3333, 0.0669], ["C", 0.0, 0.6667, 0.0669], ["C", 0.0, 0.1667, 0.0669], ["Si", 0.1667, 0.5, 0.1072], ["Si", 0.3333, 0.8333, 0.1072], ["Si", 0.1667, 1.0, 0.1072], ["Si", 0.3333, 0.3333, 0.1072], ["Si", 0.5, 0.6667, 0.1072], ["Si", 0.5, 0.1667, 0.1072], ["Si", 0.6667, 0.5, 0.1072], ["Si", 0.8333, 0.8333, 0.1072], ["Si", 0.6667, 1.0, 0.1072], ["Si", 0.8333, 0.3333, 0.1072], ["Si", 0.0, 0.6667, 0.1072], ["Si", 0.0, 0.1667, 0.1072], ["C", 0.1667, 0.6667, 0.1206], ["C", 0.3333, 0.0, 0.1206], ["C", 0.1667, 0.1667, 0.1206], ["C", 0.3333, 0.5, 0.1206], ["C", 0.5, 0.8333, 0.1206], ["C", 0.5, 0.3333, 0.1206], ["C", 0.6667, 0.6667, 0.1206], ["C", 0.8333, 0.0, 0.1206], ["C", 0.6667, 0.1667, 0.1206], ["C", 0.8333, 0.5, 0.1206], ["C", 0.0, 0.8333, 0.1206], ["C", 0.0, 0.3333, 0.1206], ["Si", 0.1667, 0.6667, 0.1608], ["Si", 0.3333, 0.0, 0.1608], ["Si", 0.1667, 0.1667, 0.1608], ["Si", 0.3333, 0.5, 0.1608], ["Si", 0.5, 0.8333, 0.1608], ["Si", 0.5, 0.3333, 0.1608], ["Si", 0.6667, 0.6667, 0.1608], ["Si", 0.8333, 0.0, 0.1608], ["Si", 0.6667, 0.1667, 0.1608], ["Si", 0.8333, 0.5, 0.1608], ["Si", 0.0, 0.8333, 0.1608], ["Si", 0.0, 0.3333, 0.1608], ["C", 1.0, 0.5, 0.1741], ["C", 0.1667, 0.8333, 0.1741], ["C", 0.0, 0.0, 0.1741], ["C", 0.1667, 0.3333, 0.1741], ["C", 0.3333, 0.6667, 0.1741], ["C", 0.3333, 0.1667, 0.1741], ["C", 0.5, 0.5, 0.1741], ["C", 0.6667, 0.8333, 0.1741], ["C", 0.5, 1.0, 0.1741], ["C", 0.6667, 0.3333, 0.1741], ["C", 0.8333, 0.6667, 0.1741], ["C", 0.8333, 0.1667, 0.1741], ["Si", 1.0, 0.5, 0.2144], ["Si", 0.1667, 0.8333, 0.2144], ["Si", 0.0, 0.0, 0.2144], ["Si", 0.1667, 0.3333, 0.2144], ["Si", 0.3333, 0.6667, 0.2144], ["Si", 0.3333, 0.1667, 0.2144], ["Si", 0.5, 0.5, 0.2144], ["Si", 0.6667, 0.8333, 0.2144], ["Si", 0.5, 1.0, 0.2144], ["Si", 0.6667, 0.3333, 0.2144], ["Si", 0.8333, 0.6667, 0.2144], ["Si", 0.8333, 0.1667, 0.2144], ["C", 0.1667, 0.6667, 0.2278], ["C", 0.3333, 0.0, 0.2278], ["C", 0.1667, 0.1667, 0.2278], ["C", 0.3333, 0.5, 0.2278], ["C", 0.5, 0.8333, 0.2278], ["C", 0.5, 0.3333, 0.2278], ["C", 0.6667, 0.6667, 0.2278], ["C", 0.8333, 0.0, 0.2278], ["C", 0.6667, 0.1667, 0.2278], ["C", 0.8333, 0.5, 0.2278], ["C", 0.0, 0.8333, 0.2278], ["C", 0.0, 0.3333, 0.2278], ["H", 0.1667, 0.6667, 0.2506], ["H", 0.3333, 0.0, 0.2506], ["H", 0.1667, 0.1667, 0.2506], ["H", 0.3333, 0.5, 0.2506], ["H", 0.5, 0.8333, 0.2506], ["H", 0.5, 0.3333, 0.2506], ["H", 0.6667, 0.6667, 0.2506], ["H", 0.8333, 0.0, 0.2506], ["H", 0.6667, 0.1667, 0.2506], ["H", 0.8333, 0.5, 0.2506], ["H", 0.0, 0.8333, 0.2506], ["H", 0.0, 0.3333, 0.2506], ["O", 0.9731, 0.4191, 0.7553], ["Si", 0.7289, 0.5607, 0.8874], ["O", 0.1751, 0.4948, 0.9235], ["O", 0.8126, 0.2193, 0.7145], ["Si", 0.6622, 0.5141, 0.9516], ["O", 0.6646, 0.3702, 0.9645], ["O", 0.4701, 0.8568, 0.919], ["Si", 0.7049, 0.0051, 0.7865], ["O", 0.5322, 0.0284, 0.6191], ["O", 0.777, 0.7736, 0.6619], ["O", 0.441, 0.6512, 0.7326], ["O", 0.6052, 0.1506, 0.6725], ["Ge", 0.467, 0.0978, 0.8098], ["O", 0.1849, 0.1361, 0.9157], ["Si", 0.0663, 0.3965, 0.8986], ["O", 0.5776, 0.4631, 0.7761], ["O", 0.6926, 0.3108, 0.7527], ["Si", 0.2415, 0.1789, 0.7772], ["O", 0.6298, 0.8712, 0.7641], ["O", 0.9806, 0.4837, 0.6156], ["O", 0.0999, 0.0841, 0.7966], ["O", 0.0154, 0.0088, 0.965], ["Si", 0.0153, 0.8214, 0.7476], ["Si", 0.5887, 0.904, 0.9441], ["O", 0.4494, 0.1641, 0.8438], ["O", 0.8015, 0.726, 0.8741], ["O", 0.0604, 0.7627, 0.8646], ["Si", 0.8222, 0.2734, 0.7474], ["O", 0.7016, 0.3357, 0.6175], ["O", 0.2235, 0.1061, 0.6903], ["O", 0.0443, 0.9009, 0.6583], ["Si", 0.7774, 0.1812, 0.9309], ["O", 0.5862, 0.0205, 0.8051], ["O", 0.2017, 0.1574, 0.7432], ["O", 0.18, 0.8176, 0.6864], ["O", 0.6324, 0.7968, 0.6179], ["Si", 0.1179, 0.9303, 0.689], ["O", 0.3768, 0.1566, 0.7844], ["O", 0.9399, 0.8411, 0.8254], ["O", 0.1437, 0.3661, 0.6153], ["O", 0.8602, 0.689, 0.6182], ["Ge", 0.1668, 0.637, 0.9443], ["O", 0.0426, 0.0053, 0.8704], ["O", 0.6077, 0.5602, 0.7097], ["O", 0.1144, 0.655, 0.7899], ["O", 0.2912, 0.3486, 0.7816], ["O", 0.8073, 0.6518, 0.9656], ["Si", 0.9606, 0.8367, 0.8592], ["Ge", 0.5873, 0.3973, 0.698], ["O", 0.4817, 0.6588, 0.6768], ["Si", 0.4579, 0.5648, 0.7067], ["O", 0.754, 0.4123, 0.6956], ["O", 0.8374, 0.5121, 0.7906], ["Si", 0.676, 0.3892, 0.7813], ["Si", 0.5551, 0.0082, 0.6529], ["O", 0.5137, 0.4927, 0.6166], ["O", 0.1284, 0.7126, 0.9144], ["O", 0.3114, 0.4142, 0.6528], ["O", 0.5323, 0.988, 0.9664], ["Si", 0.1538, 0.1652, 0.8832], ["O", 0.9154, 0.8518, 0.7692], ["Si", 0.9055, 0.8306, 0.6386], ["Ge", 0.2246, 0.7598, 0.655], ["O", 0.8784, 0.3249, 0.6615], ["Si", 0.2976, 0.2296, 0.7152], ["O", 0.3212, 0.6654, 0.9655], ["Si", 0.4594, 0.3191, 0.8513], ["Ge", 0.6247, 0.7854, 0.6557], ["O", 0.4589, 0.6226, 0.789], ["Si", 0.7609, 0.2692, 0.6869], ["Si", 0.942, 0.9392, 0.799], ["O", 0.8265, 0.2137, 0.9648], ["O", 0.455, 0.4217, 0.8262], ["O", 0.3415, 0.2114, 0.62], ["O", 0.6298, 0.2749, 0.8068], ["O", 0.806, 0.1475, 0.7679], ["O", 0.3244, 0.163, 0.9661], ["O", 0.9514, 0.9678, 0.6171], ["O", 0.6033, 0.4317, 0.8689], ["O", 0.8403, 0.19, 0.6151], ["Si", 0.9751, 0.5579, 0.7703], ["O", 0.1824, 0.8105, 0.6212], ["O", 0.6297, 0.8072, 0.9652], ["Si", 0.4477, 0.4669, 0.7937], ["O", 0.409, 0.863, 0.6608], ["O", 0.6553, 0.5421, 0.9187], ["O", 0.7449, 0.0144, 0.9295], ["O", 0.3111, 0.259, 0.8692], ["O", 0.09, 0.2736, 0.8835], ["O", 0.4611, 0.2561, 0.7189], ["Si", 0.0361, 0.6332, 0.886], ["Si", 0.239, 0.4989, 0.6375], ["O", 0.8152, 0.9765, 0.8055], ["O", 0.8639, 0.5366, 0.8928], ["O", 0.5177, 0.3575, 0.6632], ["O", 0.3127, 0.9156, 0.8104], ["O", 0.516, 0.5012, 0.966], ["O", 0.0727, 0.5109, 0.8746], ["O", 0.9596, 0.6507, 0.7444], ["O", 0.1753, 0.5746, 0.659], ["O", 0.1798, 0.8068, 0.9647], ["O", 0.0115, 0.5165, 0.9653], ["Ge", 0.1714, 0.158, 0.9508], ["O", 0.1784, 0.8901, 0.7608], ["Si", 0.8481, 0.3345, 0.6286], ["Si", 0.4707, 0.7304, 0.7632], ["Si", 0.4174, 0.3619, 0.639], ["O", 0.3245, 0.3938, 0.7078], ["O", 0.3603, 0.791, 0.7652], ["O", 0.6769, 0.9662, 0.6615], ["O", 0.1656, 0.3082, 0.9652], ["Ge", 0.4559, 0.0159, 0.9065], ["O", 0.6255, 0.1675, 0.9199], ["Si", 0.245, 0.8169, 0.7825], ["O", 0.0136, 0.8831, 0.7163], ["O", 0.9046, 0.2995, 0.912], ["O", 0.3372, 0.6411, 0.6172]]}, "definitions": "The barrier for holes is the channel's valence edge less the insulator's, and that for electrons is the insulator's conduction edge less the channel's. By our own rule, the glass's valence edge passes over one filled level for every 20 anions, which in oxides usually puts it 0.2 to 0.7 eV under the highest, and with nitrogen can put it further. Its conduction edge passes over up to as many empty levels that are spread over fewer than ten atoms.", "run_times": ["r²SCAN and HSE06 on the channel's crystal (8 atoms): 8 s on 16 vCPUs (Intel Xeon).", "melt, quench and vibrations of the glass with PET-MAD, 6 runs (120 atoms): 2,476 to 2,564 s each on 4 vCPUs (AMD EPYC).", "r²SCAN relaxation of the glass in the DFT code, 5 runs (120 atoms): 98 to 581 s each on 16 vCPUs (AMD EPYC, Intel Xeon).", "levels of the glass in the DFT code, once with HSE06 and twice with dielectric-dependent PBE0, 5 runs (120 atoms): 268 to 457 s each on 16 vCPUs (AMD EPYC, Intel Xeon).", "r²SCAN relaxation of the glass in the DFT code, with no result: 325 s on 16 vCPUs (AMD EPYC).", "melt and quench of the insulator on the channel with PET-MAD, 10 runs (285 atoms): 797 to 1,622 s each on 16 vCPUs (AMD EPYC, Intel Xeon).", "r²SCAN relaxation of the stack in the DFT code, 10 runs (381 atoms): 174 to 792 s each on 16 vCPUs (AMD EPYC, Intel Xeon)."]}